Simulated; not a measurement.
{"formula": "Mg6ZnGa", "space_group": "Amm2", "property": "relaxed structure and formation energy", "method": {"name": "r²SCAN", "program": "dft", "known_error": "On alloys and other crystals with few anions or none in our tests, it missed measured formation enthalpies by 0.05 eV per atom and volumes by 1.5% on average. Its competing phases and elements may have used any of our builds. Put on one zero, their energies agreed within 0.13 meV per atom in nine of ten, but about one magnetic run in fifty ended in another state."}, "notes": ["A learned potential took the relaxation's first steps, and DFT finished it. No distortion of lower symmetry was looked for, except any that an order of spins or orbitals brings, so the crystal may be unstable against one.", "The hull is built from a list of measured and predicted phases of these elements, in the same method. Most of those were relaxed by a learned potential and then loosely by DFT, which in a few left the potential's cell as it was.", "The states at the Fermi level are averaged over about 0.1 eV.", "A label such as Mg1 counts that element's sites, in the structure's order.", "The formation energy is relative to hcp Mg, hcp Zn and α-Ga.", "Our list of phases has no other structure of this formula, so none was compared.", "The relaxed crystal is itself among the listed phases, one from the Materials Project."], "values": {"formation_energy_eV_per_atom": -0.02, "energy_above_hull_meV_per_atom": 73, "cohesive_energy_eV_per_atom": 1.84, "band_gap_eV": 0.0, "states_at_fermi_level_per_eV_per_atom": 0.32, "unenhanced_sommerfeld_coefficient_mJ_per_K2_per_mol_of_atoms": 0.77, "density_g_per_cm3": 2.89, "volume_Å3_per_atom": 20.16, "magnetic_order": "none", "dimensions_of_bonding": 3, "is_polar": true, "nearest_neighbours_Å": {"Mg–Mg": 2.99, "Mg–Zn": 3.0, "Mg–Ga": 3.01}, "neighbours": {"Mg1": "10 Mg (2 at 2.99, 4 at 3.04 and 4 at 3.13 Å) and 2 Zn at 3.00 Å [anticuboctahedron]", "Mg2": "2 Ga at 3.01 Å and 10 Mg at 3.01 to 3.13 Å [anticuboctahedron]", "Mg3": "8 Mg at 2.99 to 3.15 Å, 2 Zn at 3.02 Å and 2 Ga at 3.03 Å [anticuboctahedron]", "Mg4": "8 Mg (4 at 3.04, 2 at 3.05 and 2 at 3.13 Å), 2 Zn at 3.04 and 3.07 Å and 2 Ga at 3.05 and 3.07 Å [anticuboctahedron]", "Zn": "10 Mg at 3.00 to 3.07 Å and 2 Ga at 3.13 Å [anticuboctahedron]", "Ga": "10 Mg at 3.01 to 3.07 Å and 2 Zn at 3.13 Å [anticuboctahedron]"}, "lowest_mixture_of_other_formulas": [{"formula": "Mg5Ga2", "space_group": "Ibam", "share_of_atoms": 0.438, "formation_energy_eV_per_atom": -0.142, "structure_is_from": "the Materials Project"}, {"formula": "Mg", "share_of_atoms": 0.375}, {"formula": "MgZn2", "space_group": "P6_3/mmc", "share_of_atoms": 0.188, "formation_energy_eV_per_atom": -0.165, "structure_is_from": "the Materials Project"}], "energy_above_that_mixture_meV_per_atom": 73}, "structure": {"cell": {"a": 4.899, "b": 6.262, "c": 10.515}, "sites": [["Mg", "2a", 0, 0, 0.0005], ["Mg", "2a", 0, 0, 0.5], ["Mg", "4d", 0, 0.2483, 0.2436], ["Mg", "4e", 0.5, 0.2501, 0.4166], ["Zn", "2b", 0.5, 0, 0.1649], ["Ga", "2b", 0.5, 0, 0.6657]], "relaxed_in": "r²SCAN", "before_relaxation": {"source": "a calculated one from the Alexandria database", "space_group": "Amm2", "cell": {"a": 4.938, "b": 6.319, "c": 10.587}, "sites": [["Mg", "2a", 0, 0, 0], ["Mg", "2a", 0, 0, 0.4994], ["Mg", "4d", 0, 0.2484, 0.2439], ["Mg", "4e", 0.5, 0.2499, 0.417], ["Zn", "2b", 0.5, 0, 0.1641], ["Ga", "2b", 0.5, 0, 0.6663]]}}, "notes_on_the_results": {"notes": ["No moments survive from a start with parallel spins."]}, "run_times": {"relaxation_and_ground_state": ["The learned potential PET-MAD, first guess at the structure, which DFT may not use (8 atoms): 11 s on 4 vCPUs (AMD EPYC).", "r²SCAN single point, 4 runs (8 atoms): from 8 s (192 k-points, light settings) to 27 s (576 k-points) on 4 vCPUs (AMD EPYC), summing to 66 s.", "r²SCAN relaxation, 2 runs (8 atoms): 10 s (252 k-points, 5 steps) and 14 s (576 k-points, 8 steps) on 16 vCPUs (AMD EPYC).", "r²SCAN single point with band energies (8 atoms, 256 k-points, bands at 218 k-points): 13 s on 16 vCPUs (AMD EPYC).", "Together these used 15 vCPU-minutes."]}}